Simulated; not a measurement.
{"formula": "MgCoIn2", "space_group": "Imm2", "property": "plasma frequency and Fermi velocity", "method": {"name": "r²SCAN", "program": "The DFT code and BoltzTraP2 26.3.1", "known_error": "In our tests on 28 metals, its plasma frequencies missed the measured ones by 13% in the median and were mostly too high, most of all in the magnets Fe and FeSn, at 1.7 and 2.6 times the measured."}, "notes": ["BoltzTraP2 interpolated the bands from 357 irreducible k-points. The sums over the Fermi surface are at 300 K, without spin–orbit coupling. The plasma frequency is Drude's, unscreened. All electrons are taken to have one mean free path λ, which isn't calculated. Correlations that make electrons heavier are left out.", "These are the figures of the magnetic order that is given, and can change much with that order.", "The remaining notes are on the crystal's structure and ground state.", "r²SCAN puts the magnetic metals Cr, Fe and Co too low in energy beside many of their compounds, so one that has been made can seem unstable, most of all where that element is among its competing phases.", "r²SCAN can give a metal moments that are too large, or that the real one lacks, and can choose the wrong order."], "values": {"plasma_frequency_eV": 3.6, "rms_fermi_velocity_1e5_m_per_s": 4.73, "resistivity_times_mean_free_path_1e-16_ohm_m2": 19.3, "lowest_plasma_frequency_eV": 2.71, "highest_plasma_frequency_eV": 4.0, "resistivity_times_mean_free_path_along_best_axis_1e-16_ohm_m2": 14.9, "resistivity_times_mean_free_path_along_worst_axis_1e-16_ohm_m2": 31.3}, "structure": {"cell": {"a": 2.898, "b": 4.323, "c": 13.061}, "sites": [["Mg", "2a", 0, 0, 0], ["Co", "2b", 0, 0.5, 0.3194], ["In", "2a", 0, 0, 0.6382], ["In", "2b", 0, 0.5, 0.8243]], "relaxed_in": "r²SCAN", "starting_structure": "a calculated one from the Alexandria database"}, "ground_state": {"method": "r²SCAN", "program": "dft", "energy_above_hull_meV_per_atom": 130, "magnetic_order": "antiferromagnetic"}, "notes_on_the_results": {"notes": ["The plasma frequency is 4.00 eV along b, 3.93 along a and 2.71 along c, with a root mean square of 3.60. On their own k-mesh, these sums have 0.45 states per eV and atom at the Fermi level.", "The resistivity times λ is 14.9 × 10⁻¹⁶ Ω m² along a, 17.6 along b and 31.3 along c, with a harmonic mean of 19.3."]}, "run_times": {"this_property": ["r²SCAN single point with band energies, 3 runs (8 atoms, 540 k-points, spin-polarised): from 47 s (bands at 357 k-points) to 63 s (bands at 320 k-points) on 16 vCPUs (Intel Xeon), summing to 2.7 min.", "BoltzTraP2, band interpolation and Boltzmann transport, 2 runs (8 atoms, 10 bands): 7 s (138 irreducible k-points) and 7 s (357 irreducible k-points) on 4 vCPUs (AMD EPYC).", "Together these used 44 vCPU-minutes."]}}